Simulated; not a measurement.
{"material": "amorphous Si₇₀B₃₀ oxide", "family": "silicate glasses and oxynitrides", "design": {"base": "Si", "second": "B", "second_percent": 30, "third": null, "third_percent": 0, "fourth": null, "fourth_percent": 0, "nitrogen": 0}, "nominal_atomic_percent": {"B": 10.53, "O": 64.91, "Si": 24.56}, "method": "One cell of this glass, which learned potentials quenched from the melt and DFT then relaxed. One cell's values scatter about the glass's. Springs kept the hot anions from pairing. So fast a quench leaves more disorder than a real glass has, and the composition may really crystallise or unmix. VASP then calculated the cells in r²SCAN+rVV10 at one k-point, without spin. A cell counts as relaxed if no force is over 0.15 eV/Å. A learned potential proposes how the ions follow a strain or a field, and directions in which it slides are pinned. That can leave one cell's modulus a fifth too high. The moduli are Voigt's averages, an upper bound. Neighbours are counted within 1.32 times the cation's usual distance to its three nearest anions, and their means are over the cations. The mean bond length averages each kind of bond's median. The formation energy is from the elements' crystals and molecules, whose runs had their own cutoff and k-meshes, with no correction. The electrons' responses are plain r²SCAN's. The spectrum is of independent electrons on a finer mesh, with the empty bands raised by HSE06's shift. Tauc's line is fitted where α is 30,000 to 200,000 per cm, and no gap is given where it ends well below the cells' lowest transitions. The index is at 633 nm, from ε∞ in a finite field, with that spectrum's dispersion.", "check_against_measurements": {"summary": "Against measurements on dense films and bulk glasses of oxides and oxynitrides, this method's mean error, and its root-mean-square error in a change, were: density 1% low and 5% (45 cases); Young's modulus 18% low and 21% (29 cases); index 1% high and 3% (34 cases); dielectric constant κ 3% low and 37% (76 cases); Tauc gap 13% low and 23% (31 cases, and 1 with no value). Over amorphous materials of all sorts, they were 1% high and 2% for 50 bond lengths, and 1% high and 13% for 53 coordination numbers. No formation energy or thermal conductivity was compared.", "properties": {"density": {"bar": "met", "least_change_taken_as_resolved": "12%"}, "Young's modulus": {"bar": "missed, with an error in a change of 21% (23% among films), against a bar of 11% and 64% for predicting no change", "least_change_taken_as_resolved": "26%"}, "refractive index": {"bar": "missed, with an error in a change of 4.1% among films, against a bar of 3.5% and 19% for predicting no change", "least_change_taken_as_resolved": "7%"}, "dielectric constant κ": {"bar": "missed, with an error in a change of 37% (45% among films), against a bar of 15% and 90% for predicting no change", "least_change_taken_as_resolved": "57%"}, "Tauc gap": {"bar": "missed, with an error in a change of 23%, against a bar of 9% and 39% for predicting no change", "least_change_taken_as_resolved": "26%"}, "mean bond length": {"bar": "missed, with an error in a change of 2.7% among films, against a bar of 2% and 22% for predicting no change", "least_change_taken_as_resolved": "4%"}, "mean coordination number": {"bar": "missed, with an error in a change of 13% (15% among films), against a bar of 10% and 69% for predicting no change", "least_change_taken_as_resolved": "17%"}}}, "atoms_in_the_cell": {"B": 10, "O": 65, "Si": 25}, "density_g_per_cm3": 2.047, "mean_coordination": 3.714, "mean_bond_length_angstrom": 1.56, "formation_energy_ev_per_atom": -2.842, "failures": ["It gave no elastic constants. They came out unstable, which this method's noise can cause."], "structure_from_the_learned_potential": {"cubic_cell_side_angstrom": 11.429, "positions_angstrom": {"B": [[7.926, 0.923, 5.91], [2.949, 9.023, 5.369], [3.946, 3.875, 5.079], [0.998, 1.951, 3.066], [5.818, 3.786, 8.327], [5.833, 2.974, 10.599], [10.944, 8.058, 5.247], [7.093, 2.07, 1.184], [2.747, 6.545, 1.848], [6.003, 0.22, 2.293]], "O": [[11.223, 6.891, 5.927], [9.135, 4.374, 11.128], [8.078, 7.528, 3.843], [11.075, 10.87, 4.393], [1.439, 8.131, 7.48], [3.711, 6.286, 2.739], [5.217, 0.822, 3.227], [8.613, 11.249, 5.449], [5.029, 3.159, 4.591], [9.392, 2.556, 9.232], [1.278, 2.931, 2.102], [9.155, 4.295, 7.218], [2.94, 7.196, 0.623], [10.969, 9.88, 9.261], [6.593, 4.031, 7.252], [0.083, 3.951, 9.845], [9.436, 8.319, 10.605], [2.829, 3.238, 5.543], [7.779, 3.159, 1.629], [10.79, 11.279, 6.926], [5.631, 10.423, 1.822], [6.244, 2.903, 9.289], [5.619, 7.065, 4.354], [10.174, 4.111, 2.076], [2.151, 9.935, 4.725], [7.127, 0.896, 1.882], [7.062, 8.16, 6.259], [1.078, 10.27, 2.311], [6.7, 1.204, 5.386], [3.533, 8.262, 9.099], [8.56, 8.978, 8.262], [1.132, 10.931, 11.136], [3.476, 9.346, 6.605], [6.585, 7.919, 1.66], [8.426, 1.721, 6.899], [0.673, 6.336, 10.648], [7.742, 6.371, 8.044], [7.669, 9.866, 0.288], [4.03, 0.928, 5.484], [9.204, 8.183, 1.701], [1.685, 1.092, 6.596], [0.997, 5.618, 8.067], [10.946, 2.473, 7.097], [10.655, 2.327, 0.244], [0.554, 8.501, 0.501], [4.902, 3.891, 11.006], [6.093, 8.258, 8.745], [4.651, 4.473, 8.464], [1.848, 1.405, 3.958], [6.363, 2.078, 0.036], [10.567, 7.364, 8.456], [11.069, 1.649, 2.915], [10.082, 8.975, 5.829], [4.882, 6.388, 10.236], [2.1, 10.342, 8.72], [0.181, 8.353, 4.086], [8.107, 5.765, 1.795], [10.243, 10.372, 0.78], [7.592, 5.668, 5.529], [0.514, 0.902, 8.972], [5.215, 8.925, 11.092], [1.377, 6.28, 1.934], [3.939, 5.233, 5.127], [2.621, 4.809, 10.033], [3.165, 7.797, 4.812]], "Si": [[0.292, 1.093, 7.376], [10.09, 10.606, 5.644], [4.093, 6.586, 4.281], [9.439, 2.755, 7.613], [8.767, 4.396, 1.296], [7.071, 7.115, 5.024], [7.778, 5.105, 7.022], [7.971, 7.309, 2.252], [11.08, 2.811, 1.74], [4.217, 4.945, 9.961], [4.937, 7.953, 9.829], [0.81, 10.85, 9.547], [0.333, 6.961, 7.461], [2.675, 9.034, 7.982], [7.376, 7.954, 7.837], [9.909, 8.67, 9.114], [0.406, 10.063, 0.861], [5.301, 1.537, 4.672], [10.166, 3.296, 10.443], [1.105, 5.16, 9.619], [1.283, 7.095, 0.485], [0.784, 9.863, 3.845], [2.577, 1.635, 5.391], [6.252, 9.29, 0.843], [9.142, 9.225, 0.472]]}}, "structure_relaxed_by_dft": {"cubic_cell_side_angstrom": 11.449, "positions_angstrom": {"B": [[7.931, 0.918, 5.932], [2.952, 9.039, 5.393], [3.96, 3.87, 5.094], [1.008, 1.951, 3.064], [5.833, 3.816, 8.34], [5.846, 2.995, 10.618], [10.963, 8.074, 5.248], [7.109, 2.072, 1.183], [2.744, 6.567, 1.861], [6.018, 0.214, 2.294]], "O": [[11.252, 6.911, 5.934], [9.152, 4.381, 11.154], [8.087, 7.547, 3.85], [11.103, 10.893, 4.407], [1.44, 8.151, 7.507], [3.696, 6.323, 2.766], [5.241, 0.822, 3.234], [8.634, 11.275, 5.46], [5.042, 3.147, 4.61], [9.411, 2.562, 9.246], [1.28, 2.938, 2.093], [9.17, 4.295, 7.23], [2.947, 7.209, 0.623], [10.986, 9.903, 9.282], [6.597, 4.07, 7.255], [0.073, 3.974, 9.868], [9.468, 8.328, 10.628], [2.843, 3.231, 5.566], [7.802, 3.158, 1.633], [10.813, 11.284, 6.939], [5.649, 10.43, 1.829], [6.284, 2.951, 9.31], [5.624, 7.071, 4.38], [10.199, 4.108, 2.078], [2.159, 9.942, 4.723], [7.137, 0.891, 1.869], [7.078, 8.171, 6.275], [1.072, 10.295, 2.315], [6.697, 1.185, 5.417], [3.546, 8.287, 9.112], [8.577, 8.993, 8.287], [1.121, 10.973, 11.158], [3.467, 9.385, 6.629], [6.606, 7.926, 1.665], [8.429, 1.723, 6.92], [0.687, 6.367, 10.652], [7.774, 6.383, 8.055], [7.686, 9.865, 0.29], [4.03, 0.911, 5.483], [9.224, 8.186, 1.703], [1.681, 1.085, 6.6], [0.99, 5.631, 8.074], [10.955, 2.464, 7.098], [10.679, 2.329, 0.234], [0.581, 8.535, 0.485], [4.895, 3.899, 11.017], [6.107, 8.253, 8.765], [4.653, 4.488, 8.477], [1.852, 1.415, 3.965], [6.373, 2.104, 0.039], [10.59, 7.387, 8.464], [11.094, 1.634, 2.897], [10.094, 8.991, 5.828], [4.878, 6.398, 10.251], [2.095, 10.36, 8.75], [0.177, 8.376, 4.082], [8.128, 5.767, 1.811], [10.261, 10.382, 0.788], [7.623, 5.689, 5.536], [0.508, 0.907, 8.98], [5.232, 8.928, 11.114], [1.362, 6.305, 1.929], [3.95, 5.23, 5.132], [2.615, 4.816, 10.036], [3.176, 7.799, 4.868]], "Si": [[0.288, 1.087, 7.381], [10.106, 10.623, 5.651], [4.095, 6.597, 4.309], [9.45, 2.751, 7.624], [8.786, 4.397, 1.304], [7.084, 7.131, 5.033], [7.802, 5.119, 7.029], [7.992, 7.315, 2.258], [11.104, 2.809, 1.732], [4.211, 4.956, 9.975], [4.945, 7.963, 9.846], [0.804, 10.878, 9.568], [0.335, 6.98, 7.468], [2.675, 9.058, 8.004], [7.395, 7.966, 7.856], [9.932, 8.687, 9.134], [0.408, 10.092, 0.861], [5.31, 1.524, 4.685], [10.18, 3.304, 10.458], [1.099, 5.177, 9.629], [1.29, 7.117, 0.479], [0.787, 9.883, 3.85], [2.581, 1.631, 5.401], [6.266, 9.295, 0.848], [9.163, 9.232, 0.476]]}}, "run_times": ["melt and quench on the learned potential PET-MAD-S 1.6, 6 runs (97 to 102 atoms): 3,281 to 6,959 s each on 4 vCPUs (AMD EPYC, Intel Xeon).", "r²SCAN+rVV10 relaxation in VASP, 6 runs (97 to 102 atoms): 223 to 383 s each on 16 vCPUs (AMD EPYC, Intel Xeon).", "r²SCAN response to a field in VASP, 4 runs (97 atoms): 559 to 1,445 s each on 16 vCPUs (AMD EPYC, Intel Xeon).", "r²SCAN response to a field in VASP (again, by damped steps, as the Born charges had missed their sum rule), 3 runs (97 atoms): 922 to 2,147 s each on 16 vCPUs (AMD EPYC, Intel Xeon).", "r²SCAN+rVV10 force constants in VASP, 4 runs (97 atoms): 377 to 659 s each on 16 vCPUs (AMD EPYC, Intel Xeon).", "r²SCAN+rVV10 elastic constants in VASP, 5 runs (97 to 102 atoms): 643 to 1,314 s each on 16 vCPUs (AMD EPYC, Intel Xeon).", "HSE06 levels in VASP, 4 runs (97 atoms): 81 to 156 s each on 16 vCPUs (AMD EPYC, Intel Xeon).", "r²SCAN optical spectrum in VASP, 4 runs (97 atoms): 311 to 450 s each on 16 vCPUs (Intel Xeon).", "r²SCAN+rVV10 elastic constants in VASP, with no result: 606 s on 16 vCPUs (Intel Xeon)."]}